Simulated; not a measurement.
{"formula": "Mo3Zn3N", "space_group": "Fd-3m", "property": "plasma frequency and Fermi velocity", "method": {"name": "r²SCAN", "program": "The DFT code and BoltzTraP2 26.3.1", "known_error": "In our tests on 28 metals, its plasma frequencies missed the measured ones by 13% in the median and were mostly too high, most of all in the magnets Fe and FeSn, at 1.7 and 2.6 times the measured."}, "notes": ["BoltzTraP2 interpolated the bands from 35 irreducible k-points. The sums over the Fermi surface are at 300 K, without spin–orbit coupling. The plasma frequency is Drude's, unscreened. All electrons are taken to have one mean free path λ, which isn't calculated. Correlations that make electrons heavier are left out."], "structure": {"origin_choice": 2, "cell": {"a": 11.255}, "sites": [["Mo", "48f", 0.4333, 0.125, 0.125], ["Zn", "16c", 0, 0, 0], ["Zn", "32e", 0.2093, 0.2093, 0.2093], ["N", "16d", 0.5, 0.5, 0.5]], "relaxed_in": "r²SCAN", "starting_structure": "a calculated one from the Alexandria database"}, "values": {"plasma_frequency_eV": 2.42, "rms_fermi_velocity_1e5_m_per_s": 2.32, "resistivity_times_mean_free_path_1e-16_ohm_m2": 20.5}, "ground_state": {"method": "r²SCAN", "program": "dft", "energy_above_hull_meV_per_atom": 0, "magnetic_order": "none"}, "notes_on_the_results": {"notes": ["On their own k-mesh, these sums have 0.53 states per eV and atom at the Fermi level."]}, "run_times": {"this_property": ["r²SCAN single point with band energies, 3 runs (28 atoms, 5×5×5 k-mesh): from 10 s (bands at 16 k-points) to 48 s (bands at 320 k-points) on 16 vCPUs (AMD EPYC), summing to 73 s.", "BoltzTraP2, band interpolation and Boltzmann transport, 2 runs (28 atoms): 5 s (9 bands, 16 irreducible k-points) and 5 s (8 bands, 35 irreducible k-points) on 4 vCPUs (AMD EPYC).", "Together these used 20 vCPU-minutes."]}}